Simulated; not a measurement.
{"formula": "Mn2Al3Si2", "space_group": "Cm", "property": "electric field gradients and quadrupole couplings", "method": {"name": "r²SCAN", "program": "dft", "known_error": "In our tests on 74 crystals, none a known magnet or with a U, 83 quadrupole couplings lay typically 10% from the measured ones, but small ones can be far off, and in four salts with nearly degenerate d orbitals Fe's Mössbauer splittings were mostly 1.6 to 3 times too large."}, "notes": ["The gradients are for atoms at rest. Vzz is the tensor's principal value of largest size. A coupling is the size of eQVzz/h, for the isotope's tabulated quadrupole moment Q (Stone, IAEA, INDC(NDS)-0833, 2021). A site's number counts its element's sites in the structure's order.", "The gradients are those of the magnetic state, whose order, uneven filling of the orbitals or slight distortion can give a site a gradient or an asymmetry that the structure's symmetry forbids. Where it makes a site's atoms differ, the largest is given. An NQR line leaves out the hyperfine field of that order, which would split it."], "caution": "The crystal's structure or ground state is in some doubt; see the notes after the results.", "values": {"sites": {"Mn1": {"Vzz_1e21_V_per_m2": -4.14, "asymmetry": 0.38, "isotope": "55Mn", "quadrupole_coupling_size_MHz": 33.0, "highest_NQR_line_MHz": 9.65}, "Mn2": {"Vzz_1e21_V_per_m2": -2.91, "asymmetry": 0.65, "isotope": "55Mn", "quadrupole_coupling_size_MHz": 23.2, "highest_NQR_line_MHz": 6.51}, "Al1": {"Vzz_1e21_V_per_m2": -2.81, "asymmetry": 0.05, "Vzz_axis": "at 43° to its shortest bond (to Mn)", "isotope": "27Al", "quadrupole_coupling_size_MHz": 9.95, "highest_NQR_line_MHz": 2.98}, "Al2": {"Vzz_1e21_V_per_m2": -3.06, "asymmetry": 0.01, "Vzz_axis": "along a", "isotope": "27Al", "quadrupole_coupling_size_MHz": 10.8, "highest_NQR_line_MHz": 3.25}, "Al3": {"Vzz_1e21_V_per_m2": -3.29, "asymmetry": 0.41, "Vzz_axis": "towards a neighbouring Mn", "isotope": "27Al", "quadrupole_coupling_size_MHz": 11.7, "highest_NQR_line_MHz": 3.39}, "Si1": {"Vzz_1e21_V_per_m2": 0.8, "asymmetry": 0.66}, "Si2": {"Vzz_1e21_V_per_m2": -1.14, "asymmetry": 0.68}}}, "structure": {"cell": {"a": 8.225, "b": 3.015, "c": 8.224, "beta": 115.28}, "sites": [["Mn", "2a", 0, 0, 0], ["Mn", "2a", 0.2867, 0, 0.3581], ["Al", "2a", 0.0542, 0, 0.501], ["Al", "2a", 0.2314, 0, 0.8737], ["Al", "2a", 0.4214, 0, 0.7005], ["Si", "2a", 0.5326, 0, 0.2431], ["Si", "2a", 0.7586, 0, 0.127]], "relaxed_in": "r²SCAN", "starting_structure": "a calculated one from the Alexandria database"}, "ground_state": {"method": "r²SCAN", "program": "dft", "energy_above_hull_meV_per_atom": 130, "magnetic_order": "antiferromagnetic"}, "notes_on_the_results": {"notes": ["By Löwdin's projections, Al1's p orbital along the axis of Vzz holds 0.85 electrons, and the two across it 0.64 each on average; Al2's p orbital along the axis of Vzz holds 0.87 electrons, and the two across it 0.69 each on average; Al3's p orbital along the axis of Vzz holds 0.85 electrons, and the two across it 0.65 each on average. These counts move charge from anions to cations, so they compare only between sites with like neighbours, and to about 0.03 electron. In our tests such counts followed large changes of a gradient, but not always those of about 10%.", "At Mn1, Mn2, Si1 and Si2, a coarser mesh of k-points may change the gradient by up to a quarter, or by 0.04 × 10²¹ V/m² where it is small.", "The remaining notes are on the crystal's structure and ground state.", "DFT often gives a metal weak moments that the real one lacks, so this one's may not be real."]}, "run_times": {"this_property": ["r²SCAN single point with electric field gradients, 2 runs (14 atoms, spin-polarised): 2.4 min (462 k-points) and 8.1 min (1,080 k-points) on 16 vCPUs (AMD EPYC).", "r²SCAN single point (14 atoms, 462 k-points, spin-polarised): 3.5 min on 16 vCPUs (AMD EPYC).", "Together these used 3.7 vCPU-hours."]}}